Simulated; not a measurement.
{"formula": "Rb3Y3PuTe8", "space_group": "R-3m", "property": "orbital make-up of the electronic states", "method": {"name": "r²SCAN+rVV10, with Löwdin's projections of the states", "program": "our DFT code", "known_error": "In our tests on 61 crystals, our DFT code and VASP agreed within 0.05 eV on a centre and 1 point on a share nine times in ten, but another choice of orbitals often changes a share by 10 to 60% of itself, and typically moves a centre by 0.1 eV, or by 0.3 for an early metal's d and 0.7 for a metal's p."}, "notes": ["Our DFT code projects the states on free atoms' orbitals, made orthogonal by Löwdin's method, and our own script averages over energy, so counts and shares are approximate.", "A shell's centre is the mean energy of the middle 80% of its filled states, over all its element's atoms, and its marks are the means around their 10% and 90% points. Its count includes its share of the bonds, so a formally empty shell has one too.", "Energies are from the valence-band top, and states are counted down to −12 eV, or −17 for Rb 4p, Y 4d, Pu 6d, Te 5s and Te 5p. A shell may have gaps between its marks, so its centre is a mean and needn't be a level. Weight in a distant band can pull a mark far out, and the centre too.", "In reality the 5f states of Pu are much changed by spin–orbit coupling and by correlation, which are left out, so their figures are only a rough guide.", "The shares of the highest filled and the lowest empty state are means over any states that are degenerate with them. Those within 0.3 eV can differ, since a flatter band nearby can outweigh that state.", "The rest of the states lies in shells that aren't named, such as most elements' outer s, or in no orbital, as between the atoms. Most metals' empty p shells aren't projected on, so their neighbours' counts and shares take in part of that weight.", "The d shells of Y and Pu are wide enough to take in part of the neighbours' states, so their weight in the filled states can be too high.", "These states are calculated without spin–orbit coupling, which would split Rb 4p and Te 5p, and could mix or swap the make-up of the band edges.", "The remaining notes are on the crystal's structure and ground state.", "A partly filled 5f shell has several states in r²SCAN, and a calculation can end in one that is up to 0.1 eV per atom above the lowest, with another gap and another ranking of the magnetic orders.", "The ground state's band edges weren't searched for again with spin–orbit coupling, so its gap with that may be too wide. The ground state's two gaps alone don't show whether spin–orbit coupling has inverted the bands.", "With spin–orbit coupling a gap in r²SCAN+rVV10 is usually too narrow, unless the bands are inverted, so it needn't be nearer the real one than the gap without.", "r²SCAN+rVV10 can choose the wrong magnetic order, or give one to a crystal that really has none."], "caution": "The crystal's structure or ground state is in some doubt; see the notes after the results.", "structure": {"cell": {"a": 8.873, "c": 25.683}, "sites": [["Rb", "9d", 0.5, 0, 0.5], ["Y", "9e", 0.5, 0, 0], ["Pu", "3a", 0, 0, 0], ["Te", "6c", 0, 0, 0.266], ["Te", "18h", 0.167, 0.833, 0.0668]], "relaxed_in": "r²SCAN+rVV10", "starting_structure": "a calculated one from the Alexandria database"}, "values": {"filled_shells": {"Rb 4p": {"electrons_per_atom": 6.0, "centre_eV": -11.04, "lower_mark_eV": -11.2, "upper_mark_eV": -10.6}, "Y 4d": {"electrons_per_atom": 1.8, "centre_eV": null, "lower_mark_eV": null, "upper_mark_eV": -1.0}, "Pu 6d": {"electrons_per_atom": 2.4, "centre_eV": null, "lower_mark_eV": null, "upper_mark_eV": -1.1}, "Pu 5f": {"electrons_per_atom": 5.2, "centre_eV": -1.27, "lower_mark_eV": -1.8, "upper_mark_eV": -0.3}, "Te 5s": {"electrons_per_atom": 1.7, "centre_eV": -9.94, "lower_mark_eV": -10.6, "upper_mark_eV": -9.3}, "Te 5p": {"electrons_per_atom": 4.7, "centre_eV": -1.53, "lower_mark_eV": -2.7, "upper_mark_eV": -0.6}}, "shares_within_0.3_eV_of_the_valence_band_top_percent": {"Te 5p": 62, "Pu 5f": 33, "Y 4d": 3, "Pu 6d": 1, "the rest": 2}, "shares_within_0.3_eV_of_the_conduction_band_bottom_percent": {"Pu 5f": 69, "Te 5p": 25, "Y 4d": 4, "the rest": 1}, "shares_of_the_highest_filled_state_percent": {"Te 5p": 50, "Pu 5f": 49, "the rest": 1}, "shares_of_the_lowest_empty_state_percent": {"Pu 5f": 75, "Te 5p": 18, "Y 4d": 5, "Pu 6d": 1, "the rest": 1}}, "ground_state": {"method": "r²SCAN+rVV10", "program": "our DFT code", "energy_above_hull_meV_per_atom": 44, "magnetic_order": "antiferromagnetic", "kind_of_order_is_decided_in_this_method": false}, "notes_on_the_results": {"notes": ["Part of Y 4d lies far down, among the s bands, which pull its lower mark down to −8.4 eV, and can pull its centre too, which comes out at −2.21 eV, so neither is given as a value.", "Part of Pu 6d lies far down, among the s bands, which pull its lower mark down to −10.0 eV, and can pull its centre too, which comes out at −3.17 eV, so neither is given as a value.", "The highest energy at which Rb 4p holds most of the states is −10.89 eV, and the next band begins 0.15 eV above that.", "The remaining notes are on the crystal's structure and ground state.", "The ground state's moments on plutonium are the spins alone, without the orbital moments that spin–orbit coupling brings. The real moments on plutonium, and their order, may be quite different, or they may vanish.", "In its magnetic order, a distortion strains the crystal by up to 0.3%, which is averaged out in the structure that is given.", "In r²SCAN+rVV10, a gap as narrow as this crystal's is often half the real one, or less."]}, "run_times": {"this_property": ["Our DFT code, r²SCAN+rVV10 single point with density of states (30 atoms, 36 k-points, 210-point k-mesh for the density of states, spin-polarised): 47 min on 16 vCPUs (Intel Xeon)."]}}